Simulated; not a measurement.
{"material": "amorphous In₅₂Ga₂₃Sn₁₉Zn₆ oxide", "family": "amorphous oxide semiconductors", "design": {"base": "In", "second": "Sn", "second_percent": 19, "third": "Zn", "third_percent": 6, "fourth": "Ga", "fourth_percent": 23}, "nominal_atomic_percent": {"Ga": 8.97, "In": 20.27, "O": 61.01, "Sn": 7.41, "Zn": 2.34}, "method": "One cell of this glass, which learned potentials quenched from the melt and DFT then relaxed. One cell's values scatter about the glass's. Springs kept the hot anions from pairing. So fast a quench leaves more disorder than a real glass has, and the composition may really crystallise or unmix. VASP then calculated the cells in r²SCAN+rVV10 at one k-point, without spin. A cell counts as relaxed if no force is over 0.15 eV/Å. A learned potential proposes how the ions follow a strain or a field, and directions in which it slides are pinned. That can leave one cell's modulus a fifth too high. The moduli are Voigt's averages, an upper bound. Neighbours are counted within 1.32 times the cation's usual distance to its three nearest anions, and their means are over the cations. The mean bond length averages each kind of bond's median. The formation energy is from the elements' crystals and molecules, whose runs had their own cutoff and k-meshes, with no correction. The electrons' responses are plain r²SCAN's. The spectrum is of independent electrons on a finer mesh, with the empty bands raised by HSE06's shift. Tauc's line is fitted where α is 30,000 to 200,000 per cm, and no gap is given where it ends well below the cells' lowest transitions. The index is at 633 nm, from ε∞ in a finite field, with that spectrum's dispersion.", "check_against_measurements": {"summary": "Against measurements on dense films and bulk glasses of oxides and oxynitrides, this method's mean error, and its root-mean-square error in a change, were: density 1% low and 5% (45 cases); Young's modulus 18% low and 21% (29 cases); index 1% high and 3% (34 cases); dielectric constant κ 3% low and 37% (76 cases); Tauc gap 13% low and 23% (31 cases, and 1 with no value). Over amorphous materials of all sorts, they were 1% high and 2% for 50 bond lengths, and 1% high and 13% for 53 coordination numbers. No formation energy or thermal conductivity was compared.", "properties": {"density": {"bar": "met", "least_change_taken_as_resolved": "12%"}, "Young's modulus": {"bar": "missed, with an error in a change of 21% (23% among films), against a bar of 11% and 64% for predicting no change", "least_change_taken_as_resolved": "26%"}, "refractive index": {"bar": "missed, with an error in a change of 4.1% among films, against a bar of 3.5% and 19% for predicting no change", "least_change_taken_as_resolved": "7%"}, "dielectric constant κ": {"bar": "missed, with an error in a change of 37% (45% among films), against a bar of 15% and 90% for predicting no change", "least_change_taken_as_resolved": "57%"}, "mean bond length": {"bar": "missed, with an error in a change of 2.7% among films, against a bar of 2% and 22% for predicting no change", "least_change_taken_as_resolved": "4%"}, "mean coordination number": {"bar": "missed, with an error in a change of 13% (15% among films), against a bar of 10% and 69% for predicting no change", "least_change_taken_as_resolved": "17%"}}}, "atoms_in_the_cell": {"Ga": 8, "In": 20, "O": 61, "Sn": 8, "Zn": 3}, "density_g_per_cm3": 6.443, "mean_coordination": 5.205, "mean_bond_length_angstrom": 2.066, "formation_energy_ev_per_atom": -1.812, "failures": ["It gave no elastic constants. They came out unstable, which this method's noise can cause."], "structure_from_the_learned_potential": {"cubic_cell_side_angstrom": 10.87, "positions_angstrom": {"Ga": [[2.105, 2.277, 0.164], [8.95, 8.231, 2.512], [4.402, 4.775, 10.009], [4.132, 3.89, 6.382], [2.968, 7.642, 10.614], [2.405, 8.042, 6.534], [4.255, 1.961, 8.693], [7.311, 10.215, 0.595]], "In": [[7.449, 3.572, 9.588], [7.277, 10.277, 3.894], [9.454, 2.108, 0.979], [9.276, 6.403, 10.753], [7.16, 6.584, 8.452], [10.63, 1.795, 8.548], [10.471, 7.201, 7.956], [3.489, 5.063, 2.74], [10.624, 10.024, 5.363], [5.182, 2.201, 1.118], [1.81, 1.891, 6.067], [3.956, 10.207, 0.725], [4.204, 10.539, 5.774], [0.013, 9.976, 0.632], [1.619, 0.894, 2.884], [8.799, 9.849, 8.457], [6.963, 4.514, 5.602], [9.425, 5.032, 2.913], [1.691, 4.743, 8.368], [2.081, 8.154, 3.155]], "O": [[5.215, 6.225, 3.311], [7.232, 8.951, 1.994], [6.676, 8.335, 4.471], [9.448, 8.827, 6.653], [8.805, 7.819, 9.094], [5.083, 5.419, 6.017], [3.924, 8.329, 5.402], [4.392, 0.305, 9.631], [9.223, 2.503, 9.891], [5.954, 5.062, 9.151], [0.586, 1.416, 1.108], [9.92, 8.131, 0.959], [1.995, 6.133, 3.799], [2.111, 6.909, 1.243], [5.742, 7.913, 7.713], [10.605, 10.42, 9.449], [6.21, 2.265, 8.472], [5.628, 2.819, 5.763], [9.609, 6.954, 3.652], [2.074, 9.359, 10.55], [1.272, 8.379, 7.99], [3.19, 1.203, 1.391], [7.521, 4.671, 3.685], [9.253, 9.647, 3.746], [8.021, 1.004, 5.021], [4.042, 2.92, 10.385], [3.403, 9.577, 7.606], [7.878, 6.183, 1.466], [7.058, 9.85, 9.672], [0.354, 6.158, 9.643], [4.597, 8.484, 10.334], [0.639, 3.262, 7.196], [3.665, 1.431, 6.99], [8.595, 5.234, 9.128], [2.933, 5.915, 9.822], [10.395, 6.08, 6.258], [10.672, 4.047, 4.368], [0.17, 1.186, 4.596], [6.956, 3.348, 0.793], [1.205, 3.633, 10.075], [5.862, 0.275, 1.223], [8.835, 0.865, 7.648], [5.424, 0.2, 4.168], [4.964, 3.403, 2.851], [0.791, 0.26, 7.034], [10.283, 4.904, 1.073], [4.756, 5.309, 0.904], [7.469, 6.429, 6.318], [6.051, 10.611, 7.011], [8.94, 0.079, 0.931], [2.942, 1.01, 4.472], [3.629, 3.818, 8.128], [3.876, 8.857, 2.315], [1.049, 9.824, 2.445], [2.65, 3.776, 5.242], [1.373, 8.732, 5.105], [2.225, 6.128, 6.787], [2.197, 3.879, 1.608], [8.395, 3.19, 6.3], [9.041, 2.784, 2.805], [1.827, 1.279, 9.356]], "Sn": [[5.604, 7.315, 5.746], [6.389, 4.982, 2.046], [9.445, 2.421, 4.698], [5.253, 9.62, 8.699], [1.262, 5.235, 0.441], [1.1, 5.217, 5.339], [7.1, 1.506, 6.811], [1.71, 10.237, 8.68]], "Zn": [[5.563, 8.059, 2.731], [4.753, 1.984, 4.126], [8.986, 7.305, 5.412]]}}, "structure_relaxed_by_dft": {"cubic_cell_side_angstrom": 10.865, "positions_angstrom": {"Ga": [[2.111, 2.276, 0.164], [8.959, 8.224, 2.51], [4.399, 4.773, 9.997], [4.135, 3.86, 6.381], [2.972, 7.635, 10.627], [2.403, 8.035, 6.536], [4.234, 1.953, 8.692], [7.314, 10.212, 0.59]], "In": [[7.449, 3.57, 9.571], [7.268, 10.273, 3.883], [9.45, 2.134, 0.976], [9.273, 6.403, 10.747], [7.151, 6.586, 8.438], [10.625, 1.8, 8.539], [10.453, 7.199, 7.95], [3.482, 5.046, 2.77], [10.616, 10.023, 5.36], [5.185, 2.205, 1.124], [1.803, 1.887, 6.052], [3.958, 10.207, 0.726], [4.2, 10.527, 5.758], [0.017, 9.984, 0.638], [1.612, 0.908, 2.879], [8.8, 9.843, 8.454], [6.968, 4.51, 5.614], [9.424, 5.019, 2.922], [1.68, 4.744, 8.366], [2.092, 8.158, 3.165]], "O": [[5.212, 6.227, 3.336], [7.236, 8.942, 1.99], [6.691, 8.332, 4.471], [9.446, 8.825, 6.649], [8.786, 7.82, 9.093], [5.079, 5.403, 6.028], [3.919, 8.319, 5.382], [4.394, 0.297, 9.627], [9.219, 2.504, 9.878], [5.954, 5.059, 9.136], [0.581, 1.417, 1.1], [9.923, 8.132, 0.947], [1.994, 6.135, 3.808], [2.092, 6.907, 1.257], [5.718, 7.898, 7.692], [10.602, 10.425, 9.445], [6.202, 2.261, 8.467], [5.645, 2.805, 5.755], [9.62, 6.942, 3.65], [2.076, 9.362, 10.553], [1.265, 8.373, 7.996], [3.195, 1.205, 1.4], [7.517, 4.673, 3.693], [9.253, 9.642, 3.75], [8.013, 1.0, 5.015], [4.036, 2.919, 10.393], [3.4, 9.58, 7.6], [7.874, 6.185, 1.464], [7.052, 9.855, 9.657], [0.345, 6.159, 9.644], [4.606, 8.477, 10.325], [0.636, 3.267, 7.185], [3.67, 1.45, 6.963], [8.593, 5.235, 9.124], [2.923, 5.911, 9.824], [10.393, 6.076, 6.253], [10.669, 4.04, 4.372], [0.168, 1.192, 4.591], [6.954, 3.358, 0.79], [1.194, 3.63, 10.069], [5.866, 0.28, 1.231], [8.833, 0.863, 7.64], [5.418, 0.195, 4.157], [4.959, 3.406, 2.853], [0.79, 0.263, 7.028], [10.27, 4.885, 1.073], [4.747, 5.314, 0.913], [7.471, 6.426, 6.315], [6.048, 10.6, 7.003], [8.942, 0.094, 0.93], [2.936, 1.0, 4.463], [3.615, 3.817, 8.134], [3.88, 8.836, 2.295], [1.057, 9.825, 2.452], [2.649, 3.772, 5.225], [1.37, 8.73, 5.106], [2.226, 6.123, 6.791], [2.187, 3.871, 1.62], [8.401, 3.189, 6.315], [9.027, 2.777, 2.813], [1.849, 1.287, 9.338]], "Sn": [[5.599, 7.292, 5.715], [6.385, 4.988, 2.054], [9.437, 2.42, 4.707], [5.252, 9.606, 8.685], [1.254, 5.229, 0.448], [1.102, 5.209, 5.341], [7.096, 1.499, 6.807], [1.708, 10.232, 8.681]], "Zn": [[5.574, 8.053, 2.714], [4.749, 1.981, 4.119], [8.971, 7.316, 5.402]]}}, "run_times": ["melt and quench on the learned potential PET-MAD-S 1.6 (with VASP's single points, to correct its pressure), 6 runs (100 to 103 atoms): 2,442 to 4,137 s each on 16 vCPUs (AMD EPYC, Intel Xeon).", "r²SCAN+rVV10 relaxation in VASP, 6 runs (100 to 103 atoms): 4,666 to 11,466 s each on 16 vCPUs (AMD EPYC, Intel Xeon).", "r²SCAN response to a field in VASP, 4 runs (100 to 103 atoms): 3,027 to 4,023 s each on 16 vCPUs (AMD EPYC).", "r²SCAN+rVV10 force constants in VASP, 4 runs (100 to 103 atoms): 1,739 to 2,703 s each on 16 vCPUs (AMD EPYC).", "r²SCAN+rVV10 elastic constants in VASP, 5 runs (100 to 103 atoms): 2,592 to 3,450 s each on 16 vCPUs (AMD EPYC, Intel Xeon).", "HSE06 levels in VASP, 4 runs (100 to 103 atoms): 228 to 474 s each on 16 vCPUs (AMD EPYC).", "r²SCAN optical spectrum in VASP, 4 runs (100 to 103 atoms): 1,355 to 2,697 s each on 16 vCPUs (AMD EPYC, Intel Xeon).", "r²SCAN+rVV10 elastic constants in VASP, with no result: 2,615 s on 16 vCPUs (Intel Xeon)."]}